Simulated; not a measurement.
{"material": "amorphous SiO₂/largely crystalline HfO₂ with an oxide layer of 50% Ba and 50% Tl, at 10.9×10¹⁴ cations/cm²", "family": "thinner and thicker dipole layers between amorphous silica and largely crystalline hafnia", "design": {"dopant": "Tl", "codopant": "Ba", "share": 50, "cations": 12}, "added_cations_1e14_per_cm2": {"Ba": 5.44, "Tl": 5.44}, "method": "Learned potentials made this structure. NEP89 quenched the two films, and PET-MAD relaxed them, and then, with every mass set to 25 u, melted the middle of the stack at 5000 K, held it at 3200 K for 4.5 ps, cooled it to 1400 K in 9 ps and then to 100 K, and relaxed it. r²SCAN at 500 eV (PAW, Γ point, dipole correction) then relaxed it for up to 12 steps, towards 0.12 eV/Å. Atoms tagged 0 stayed where the potentials put them, and those tagged 2 moved as one body. The undoped stacks' and crystalline oxides' values were calculated beforehand in the DFT code, with the same PAW files. A threshold shift is the vacuum step of a blank, which is the same stack with a layer of HfO₂, less this stack's. The blank's layer has as many cations as this one. What HSE06 adds to the blank is taken from a blank with eight. No cell was tested for whether bonds still join the silica to the hafnia.", "check_against_measurements": "At this dose the method failed its check. With La, Al and Y, mean shifts from the blank were 0.37 V off, where predicting no shift gives 0.29, though the three came out in the measured order. From the stack with no layer, which wasn't the check's zero, they were 0.20 V off. The measured values were interpolated or scaled from other doses, and the other elements and quantities are unchecked at this one. No measured shift was compared for Ba. No measured shift was compared for Tl.", "limits": "There is no silicon channel, gate metal or fixed charge, and the layer was put at the interface by hand. The potentials have no explicit long-range electrostatics. PET-MAD's energies favour large dipoles more than r²SCAN's do, so it probably exaggerates differences between layers. The slab's free faces can set its gap. The melt's height is fixed by an assumed volume for each oxide, which the added thickness mostly repeats.", "note": "This is one small glass. Its step scatters from glass to glass by 0.6 to 1.2 V, depending on the layer, so only the mean of many is a prediction. A state's shares are as the DFT code divides it among the atoms, and another division would give other shares.", "zero_of_the_shifts": "The blank only adds HfO₂ to HfO₂, which should shift nothing, yet its vacuum step lies 0.41 ± 0.05 V from that of the stack with no layer, for an unknown cause. So the zero of these shifts is unsure by about that much, and those from the blank were mostly more negative than the measured ones.", "threshold_shift_of_all_cells_V": {"mean": -1.543, "standard_error": 0.081, "cells": 124, "mean_from_the_stack_with_no_layer": -1.138}, "r2SCAN": {"vacuum_step_hafnia_less_silica_eV": -0.2, "slab_gap_eV": 2.906, "highest_filled_state_shares": {"Si": 0.01, "O": 0.5, "Hf": 0.03, "Tl": 0.44, "Ba": 0.02}, "lowest_empty_state_shares": {"Si": 0.0, "O": 0.39, "Hf": 0.26, "Tl": 0.28, "Ba": 0.06}, "threshold_shift_V": -1.149, "largest_force_left_eV_per_angstrom": 0.044, "dopants": {"Ba": {"effective_coordination_number": 6.09, "oxygen_bond_angstrom": 2.761, "share_of_its_oxygens_on_Si": 0.38, "share_of_its_oxygens_on_Hf": 0.62}, "Tl": {"effective_coordination_number": 3.32, "oxygen_bond_angstrom": 2.604, "share_of_its_oxygens_on_Si": 0.5, "share_of_its_oxygens_on_Hf": 0.5}}, "Si_O_Si_bridges": 44, "oxygens_on_one_Si": 8, "O_O_bonds": 0}, "structure_from_the_learned_potentials": {"cell_angstrom": [10.5, 10.5, 31.0], "elements": "Si O Si Si Si O O O O Si O O Si O O O O O Si O O Si O O Si Si O Si O Si O O O O Si O O Si O Si O O O Si Si O Si Si Si O Si O O O Si O O O O O O O O Si O O O O O Si O O O Hf Hf Hf Hf Hf Hf O Hf O Hf O O O O O Hf Hf O O O O Hf O O O Hf O O O O O Hf O O O O Hf Hf Hf Hf O O O O O O O O Hf O Hf O O O Hf O O O O Hf O O O O Hf O Hf O O Hf O O O O Tl O Ba Ba O Tl Ba Tl Tl Ba O O Tl Ba Tl O Ba O", "tags": "111101100011101111100011001001100010010001111001001111000110010000110111121221211111212122211222211112121211212212112211112112211122112222221222111111111111111111111", "positions_angstrom": [[9.531, 8.658, 12.12], [7.02, 10.007, 11.334], [5.706, 9.083, 11.08], [2.174, 7.026, 9.558], [8.864, 7.868, 6.499], [7.855, 1.648, 12.351], [1.228, 5.722, 9.955], [5.533, 2.681, 6.836], [7.373, 4.471, 6.196], [2.384, 2.802, 9.052], [1.06, 3.043, 9.905], [8.433, 3.794, 13.718], [4.973, 4.608, 11.996], [10.433, 10.126, 8.727], [4.512, 9.97, 10.435], [8.651, 1.196, 9.906], [8.938, 8.026, 10.642], [3.365, 1.781, 9.861], [7.828, 7.545, 9.556], [9.747, 3.645, 5.547], [7.304, 3.575, 8.64], [9.928, 2.061, 5.927], [5.257, 5.733, 13.081], [10.158, 10.087, 12.067], [4.35, 5.27, 8.956], [6.373, 3.944, 7.346], [2.336, 7.833, 10.949], [0.784, 9.171, 7.715], [3.167, 4.187, 8.837], [2.224, 4.519, 13.075], [0.853, 4.27, 12.198], [6.188, 0.344, 5.817], [8.029, 0.079, 7.663], [1.421, 7.861, 8.4], [0.539, 4.4, 10.619], [2.064, 2.247, 7.588], [4.922, 0.519, 8.17], [7.212, 2.823, 13.286], [10.311, 8.581, 6.578], [8.949, 4.845, 6.329], [3.718, 6.763, 9.035], [2.515, 8.676, 13.42], [8.451, 8.341, 13.277], [8.471, 4.599, 9.161], [4.711, 0.895, 9.708], [1.906, 10.106, 7.032], [2.13, 1.106, 6.455], [7.416, 1.028, 10.945], [5.07, 1.144, 6.67], [5.334, 5.141, 7.687], [4.129, 9.196, 13.665], [4.068, 0.274, 13.57], [4.626, 8.59, 15.058], [7.715, 5.925, 9.684], [7.746, 10.481, 6.057], [3.649, 1.097, 5.871], [9.071, 6.394, 5.824], [5.064, 5.01, 10.4], [6.218, 3.565, 12.196], [9.815, 1.931, 7.556], [0.899, 1.515, 5.456], [5.108, 8.532, 12.465], [9.45, 4.824, 7.886], [9.256, 0.728, 8.495], [8.181, 7.773, 7.984], [7.981, 8.925, 5.617], [3.485, 3.927, 12.204], [6.039, 1.621, 10.281], [8.751, 1.072, 5.34], [1.845, 7.543, 12.465], [6.33, 7.99, 10.036], [9.42, 4.294, 10.446], [0.764, 9.366, 19.957], [7.035, 9.212, 25.231], [5.704, 3.673, 18.888], [8.785, 6.628, 24.132], [5.282, 1.376, 24.13], [3.666, 5.536, 21.357], [5.283, 6.626, 24.133], [9.766, 3.102, 16.931], [7.149, 7.723, 21.09], [5.173, 1.15, 22.017], [7.024, 4.166, 21.655], [8.662, 6.481, 21.948], [1.782, 0.007, 25.601], [10.201, 8.066, 17.854], [0.038, 5.22, 23.653], [7.81, 7.814, 19.241], [0.034, 9.215, 25.232], [1.783, 6.626, 24.137], [0.03, 10.469, 23.648], [1.848, 1.488, 22.038], [1.885, 6.51, 22.055], [3.531, 10.464, 23.646], [0.034, 3.963, 25.234], [7.034, 2.49, 23.842], [1.781, 2.813, 25.657], [3.248, 1.032, 19.848], [9.021, 1.889, 18.241], [7.129, 2.653, 17.894], [8.423, 9.239, 21.305], [8.785, 8.064, 25.659], [7.961, 0.353, 19.357], [5.283, 0.005, 25.602], [7.12, 0.462, 21.268], [0.034, 7.745, 23.842], [1.416, 3.985, 21.34], [0.132, 1.991, 19.561], [8.781, 0.006, 25.606], [3.661, 2.311, 21.39], [8.785, 1.377, 24.131], [3.534, 9.213, 25.23], [0.057, 2.407, 21.509], [1.783, 8.066, 25.66], [2.425, 9.283, 17.897], [6.759, 2.516, 20.545], [7.035, 10.463, 23.646], [3.533, 7.739, 23.844], [3.824, 3.8, 19.934], [5.877, 9.313, 20.794], [2.083, 1.557, 17.131], [1.683, 0.473, 18.675], [0.033, 2.497, 23.839], [0.079, 5.569, 21.482], [10.018, 0.182, 17.752], [7.034, 7.739, 23.843], [8.78, 5.255, 25.604], [1.634, 7.521, 18.678], [8.831, 1.388, 22.032], [3.23, 6.774, 19.808], [5.284, 2.813, 25.656], [3.53, 5.212, 23.65], [9.345, 9.272, 19.302], [5.258, 6.705, 21.938], [7.031, 5.213, 23.648], [3.532, 2.49, 23.843], [5.281, 5.254, 25.606], [3.532, 3.961, 25.233], [8.785, 2.814, 25.659], [1.781, 1.378, 24.128], [5.022, 3.928, 22.038], [5.284, 8.064, 25.657], [7.034, 3.961, 25.232], [1.783, 5.256, 25.613], [6.597, 5.134, 19.962], [2.222, 3.938, 14.55], [2.373, 6.153, 13.115], [8.946, 6.005, 18.026], [1.978, 6.545, 17.049], [7.828, 5.977, 12.613], [4.075, 6.163, 15.512], [0.232, 7.523, 12.521], [7.122, 9.941, 14.551], [3.976, 2.033, 15.344], [10.372, 2.388, 14.757], [5.467, 9.538, 18.253], [0.725, 9.122, 15.78], [0.383, 6.111, 19.624], [6.448, 2.3, 14.588], [7.267, 4.265, 15.986], [1.809, 4.04, 18.026], [1.635, 0.844, 12.095], [4.692, 4.126, 17.283], [3.263, 9.164, 21.455], [9.209, 3.967, 21.39]]}, "structure_after_r2SCAN": {"cell_angstrom": [10.5, 10.5, 31.0], "elements": "Si O Si Si Si O O O O Si O O Si O O O O O Si O O Si O O Si Si O Si O Si O O O O Si O O Si O Si O O O Si Si O Si Si Si O Si O O O Si O O O O O O O O Si O O O O O Si O O O Hf Hf Hf Hf Hf Hf O Hf O Hf O O O O O Hf Hf O O O O Hf O O O Hf O O O O O Hf O O O O Hf Hf Hf Hf O O O O O O O O Hf O Hf O O O Hf O O O O Hf O O O O Hf O Hf O O Hf O O O O Tl O Ba Ba O Tl Ba Tl Tl Ba O O Tl Ba Tl O Ba O", "tags": "111101100011101111100011001001100010010001111001001111000110010000110111121221211111212122211222211112121211212212112211112112211122112222221222111111111111111111111", "positions_angstrom": [[9.556, 8.743, 12.075], [7.072, 10.042, 11.246], [5.752, 9.121, 11.048], [2.18, 7.038, 9.56], [8.864, 7.868, 6.499], [7.84, 1.735, 12.3], [1.229, 5.744, 9.974], [5.533, 2.681, 6.836], [7.373, 4.471, 6.196], [2.384, 2.802, 9.052], [1.068, 3.062, 9.909], [8.31, 3.969, 13.579], [4.858, 4.603, 11.986], [10.433, 10.126, 8.727], [4.531, 9.976, 10.425], [8.655, 1.261, 9.874], [8.941, 7.995, 10.662], [3.347, 1.766, 9.86], [7.84, 7.535, 9.554], [9.747, 3.645, 5.547], [7.304, 3.575, 8.64], [9.928, 2.061, 5.927], [5.078, 5.757, 13.053], [10.157, 10.173, 11.871], [4.35, 5.27, 8.956], [6.373, 3.944, 7.346], [2.361, 7.898, 10.915], [0.784, 9.171, 7.715], [3.167, 4.187, 8.837], [2.145, 4.578, 13.054], [0.774, 4.304, 12.202], [6.188, 0.344, 5.817], [8.029, 0.079, 7.663], [1.421, 7.861, 8.4], [0.519, 4.415, 10.616], [2.064, 2.247, 7.588], [4.922, 0.519, 8.17], [7.166, 2.889, 13.239], [10.311, 8.581, 6.578], [8.949, 4.845, 6.329], [3.718, 6.763, 9.035], [2.664, 8.694, 13.426], [8.551, 8.491, 13.314], [8.466, 4.599, 9.161], [4.709, 0.905, 9.708], [1.906, 10.106, 7.032], [2.13, 1.106, 6.455], [7.422, 1.082, 10.911], [5.07, 1.144, 6.67], [5.334, 5.141, 7.687], [4.248, 9.302, 13.631], [4.16, 0.371, 13.483], [4.838, 8.756, 15.014], [7.703, 5.923, 9.671], [7.746, 10.481, 6.057], [3.649, 1.097, 5.871], [9.071, 6.394, 5.824], [5.046, 5.01, 10.399], [6.048, 3.535, 12.224], [9.815, 1.931, 7.556], [0.899, 1.515, 5.456], [5.205, 8.565, 12.447], [9.45, 4.824, 7.886], [9.256, 0.728, 8.495], [8.181, 7.773, 7.984], [7.981, 8.925, 5.617], [3.361, 3.938, 12.154], [6.032, 1.652, 10.252], [8.751, 1.072, 5.34], [1.914, 7.638, 12.445], [6.348, 7.993, 10.028], [9.414, 4.285, 10.424], [0.316, 9.649, 19.613], [6.571, 9.599, 24.908], [5.293, 4.028, 18.643], [8.321, 7.015, 23.809], [4.818, 1.764, 23.807], [3.199, 5.895, 21.041], [4.819, 7.013, 23.81], [9.315, 3.413, 16.641], [6.672, 8.068, 20.809], [4.697, 1.532, 21.684], [6.573, 4.515, 21.396], [8.22, 6.865, 21.623], [1.318, 0.394, 25.278], [9.665, 8.342, 17.583], [-0.426, 5.607, 23.33], [7.269, 8.189, 18.925], [-0.43, 9.602, 24.909], [1.319, 7.014, 23.814], [-0.434, 10.856, 23.325], [1.372, 1.841, 21.724], [1.426, 6.895, 21.728], [3.068, 10.851, 23.323], [-0.43, 4.35, 24.911], [6.571, 2.877, 23.519], [1.317, 3.2, 25.334], [2.733, 1.392, 19.514], [8.565, 2.206, 17.973], [6.678, 2.986, 17.618], [7.972, 9.591, 20.984], [8.321, 8.451, 25.336], [7.461, 0.679, 19.026], [4.819, 0.392, 25.28], [6.652, 0.826, 20.972], [-0.429, 8.132, 23.519], [0.984, 4.341, 21.051], [-0.326, 2.338, 19.256], [8.318, 0.393, 25.284], [3.162, 2.665, 21.052], [8.321, 1.764, 23.808], [3.07, 9.6, 24.907], [-0.401, 2.766, 21.201], [1.319, 8.454, 25.337], [1.912, 9.606, 17.504], [6.323, 2.876, 20.245], [6.572, 10.85, 23.323], [3.069, 8.126, 23.522], [3.372, 4.165, 19.619], [5.424, 9.675, 20.541], [1.67, 1.935, 16.799], [1.207, 0.789, 18.275], [-0.431, 2.884, 23.516], [-0.36, 5.928, 21.175], [9.568, 0.511, 17.464], [6.57, 8.126, 23.52], [8.316, 5.642, 25.28], [1.172, 7.871, 18.371], [8.366, 1.761, 21.71], [2.772, 7.114, 19.46], [4.82, 3.2, 25.333], [3.066, 5.599, 23.327], [8.878, 9.603, 19.002], [4.783, 7.086, 21.622], [6.567, 5.6, 23.325], [3.069, 2.877, 23.52], [4.818, 5.641, 25.283], [3.068, 4.348, 24.91], [8.321, 3.201, 25.336], [1.317, 1.766, 23.805], [4.57, 4.298, 21.721], [4.82, 8.451, 25.334], [6.57, 4.348, 24.908], [1.319, 5.643, 25.29], [6.161, 5.51, 19.706], [2.137, 4.058, 14.545], [2.328, 6.2, 13.037], [8.434, 6.279, 17.903], [1.462, 6.93, 16.683], [7.562, 6.205, 12.678], [3.798, 6.437, 15.454], [0.311, 7.713, 12.56], [7.089, 10.194, 14.753], [3.896, 2.193, 15.313], [10.245, 2.424, 14.728], [5.277, 9.804, 18.01], [0.186, 8.992, 15.376], [-0.044, 6.425, 19.308], [6.488, 2.285, 14.562], [7.058, 4.521, 15.757], [1.399, 4.376, 17.668], [1.608, 0.96, 12.154], [4.291, 4.432, 17.02], [2.818, 9.55, 21.126], [8.763, 4.337, 21.094]]}, "run_times": ["melt and quench of 2 cells with the learned potential PET-MAD, 64 runs (165 atoms): 3,746 to 5,618 s each on 4 vCPUs (AMD EPYC).", "r²SCAN relaxation, 124 runs (165 atoms): 135 to 843 s each on 16 vCPUs (AMD EPYC, Intel Xeon).", "HSE06 single point, 4 runs (165 atoms): 507 to 550 s each on 16 vCPUs (AMD EPYC)."]}